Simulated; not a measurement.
{"formula": "Sr2Pt3ZnAs4", "space_group": "P-4m2", "property": "optical response and colour of a metal", "method": {"name": "r²SCAN", "program": "dft", "known_error": "In our tests on 21 metals, its reflectance near 633 nm missed the measured one by 4 percentage points in the median, but by 19 to 28 in copper, TiN and AuAl₂, and in an earlier test by 38 in VN."}, "notes": ["The spectrum is that of independent particles, without local fields or spin–orbit coupling. The free electrons' damping isn't calculated, but taken as 0.1 eV. The transitions between bands are smeared by 0.1 eV, and their lifetimes, which would smooth peaks and dips, are left out.", "A reflectance is a flat surface's at normal incidence, and the colour is that of its mirror reflection in daylight. They and ε are means over polarisations. The film is free-standing and has that mean ε, and the sunlight is AM1.5G. The sphere is far smaller than the wavelength, and a value for a range is a mean over photon energy.", "The lowest plasmon is taken as the first energy at which ε₁ rises through zero with an ε₂ under 2, or under 5 if that zero is sharp. The strongest peak of energy loss can lie far higher. Over 8 eV ε₁ often grazes zero, so the plasmon can be many eV wide, and another zero could have counted. Its energy hasn't been tested against measurement."], "values": {"unscreened_plasma_energy_of_free_electrons_eV": 3.95, "least_unscreened_plasma_energy_over_polarisations_eV": 2.43, "polarisation_of_plasmon_and_onset": "across c", "lowest_plasmon_eV": 15.31, "interband_onset_eV": null, "reflectance_percent": {"450 nm": 37, "550 nm": 37, "633 nm": 48, "650 nm": 50}, "permittivity_at_633_nm": {"ε1": -2.4, "ε2": 9.7}, "interband_ε2": {"0.5 eV": 51, "0.75 eV": 32, "1 eV": 28, "1.25 eV": 24, "1.5 eV": 19, "2 eV": 9.2, "3 eV": 9.3, "5 eV": 8.4}, "plasmonic_quality_−ε1/ε2_at_633_nm": 0.24, "colour_CIELAB": {"L*": 69, "a*": 6, "b*": 3, "C*": 7}, "sunlight_absorbed_by_an_opaque_piece_percent": 46, "daylight_through_a_10_nm_film_percent": 44, "width_of_hyperbolic_range_eV": 0.0, "absorption_of_a_small_sphere_in_water_um2_per_um3": {"400 to 700 nm": 21, "700 to 1350 nm": 7.0}, "mean_interband_ε2_from_800_to_2500_nm": 29}, "structure": {"cell": {"a": 4.443, "c": 10.194}, "sites": [["Sr", "2g", 0, 0.5, 0.2551], ["Pt", "1a", 0, 0, 0], ["Pt", "2g", 0, 0.5, 0.6173], ["Zn", "1b", 0.5, 0.5, 0], ["As", "1c", 0.5, 0.5, 0.5], ["As", "1d", 0, 0, 0.5], ["As", "2g", 0, 0.5, 0.8638]], "relaxed_in": "r²SCAN", "starting_structure": "a calculated one from the Alexandria database"}, "ground_state": {"method": "r²SCAN", "program": "dft", "energy_above_hull_meV_per_atom": 106, "magnetic_order": "none"}, "notes_on_the_results": {"notes": ["The free electrons' plasma energy is 3.95 eV (4.5 across c and 2.4 along c). The plasmon is given for light polarised across c, where the crystal conducts best. That polarisation's ε₁ first rises through zero at 2.17 eV, but with an ε₂ of 9.7 that is too damped to count as a plasmon. The lowest zero that is sharp, or has little loss, is the plasmon at 15.31 eV.", "For light polarised across c, the ε₂ of the transitions between bands is already over 1 at 0.3 eV, the lowest energy that is looked at, so no onset is given. A clear window, in which it stays under 1 just above the plasmon, is looked for only where the plasmon lies under 5 eV.", "The absorption of a small sphere of it in water has no strong, clear peak between 0.5 and 5 eV, but rises to 46 μm² per μm³ by 5 eV. The sphere's plasmon needs ε₁ near −3.5 and a small ε₂.", "From 5.79 eV to 6.58 eV, ε₁ is negative for one polarisation and positive for another, and that is the widest of several such stretches. But to count as hyperbolic it has to be larger in size than ε₂ in both, and no such range is 0.05 eV wide. Within that stretch it comes nearest at 6.12 eV, where ε is 0.73 + 7.4i across c and −1.4 + 7.1i along c."]}, "run_times": {"this_property": ["r²SCAN single point with independent-particle optics (10 atoms, 294 k-points, 147-point k-mesh for the optics, 157 bands, k·p interpolation between the k-points): 90 s on 4 vCPUs (AMD EPYC)."]}}